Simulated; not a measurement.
{"formula": "LiCo2TeO6", "space_group": "P1", "property": "magnetocrystalline anisotropy and orbital moments", "method": {"name": "r²SCAN with spin–orbit coupling, by second variation with a local stand-in for r²SCAN's exchange–correlation kernel in the spins' response", "program": "dft", "known_error": "On insulators with first-row d³ or high-spin d⁵ ions in our tests, it missed the measured anisotropy by up to 0.35 meV per magnetic atom."}, "notes": ["These values belong to the calculated collinear order, which may well not be the real one, and another order would have others.", "The finest k-mesh has 3,136 points, with 69 empty bands and a smearing of 0.1 eV.", "The remaining notes are on the crystal's structure and ground state.", "In our tests on oxides, the gap in r²SCAN with a U missed measured ones by 0.5 eV on average, and was about as often too wide as too narrow.", "r²SCAN+U can choose the wrong magnetic order, or give one to a crystal that really has none.", "With a U, an order of the d orbitals can distort a crystal far more than it really does."], "caution": "Some of these results are doubtful; see the notes after them.", "values": {"anisotropy_constant_MJ_per_m3": null}, "structure": {"cell": {"a": 5.096, "b": 5.136, "c": 5.43, "alpha": 91.66, "beta": 116.43, "gamma": 119.27}, "sites": [["Li", "1a", 0, 0, 0], ["Co", "1a", 0.4428, 0.2089, 0.6623], ["Co", "1a", 0.4579, 0.7203, 0.1769], ["Te", "1a", 0.0512, 0.514, 0.5759], ["O", "1a", 0.2399, 0.8998, 0.8504], ["O", "1a", 0.2499, 0.7753, 0.3734], ["O", "1a", 0.5202, 0.6044, 0.856], ["O", "1a", 0.5919, 0.438, 0.3661], ["O", "1a", 0.9395, 0.3193, 0.8455], ["O", "1a", 0.9416, 0.1301, 0.3687]], "relaxed_in": "r²SCAN+U (U = 2.3 eV on Co)", "starting_structure": "a calculated one from the Alexandria database"}, "ground_state": {"method": "r²SCAN+U", "program": "dft", "energy_above_hull_meV_per_atom": 87, "magnetic_order": "ferrimagnetic", "kind_of_order_is_decided_in_this_method": false}, "notes_on_the_results": {"notes": ["None of the figures below is given as a value, since r²SCAN loses the gap that the crystal has in its ground state.", "Spin–orbit coupling is added to the collinear state by second variation. In r²SCAN the spin moments within atomic spheres are Co1 −2.48, Co2 2.79, O6 0.04, O2 0.13, O4 0.05, O3 0.08 μB. This calculation leaves out the U, so its moments and gap differ from the ground state's. The net spin moment gives μ₀M = 0.08 T.", "The easiest direction comes out as [−0.84 0.20 1]. Spins along [1 0.51 0.73] cost 0.75 meV per magnetic atom more, and along [0.18 1 −0.22], the hardest, 1.06. The barrier between the first two is K = 2.29 MJ/m³, to within about 0.16 from the k-points and their smearing.", "Orbital moments within atomic spheres, in second variation, with the spins along [−0.84 0.20 1] and then along [1 0.51 0.73], and positive where parallel to the atom's spin: Co1 0.080 and 0.082; Co2 0.093 and 0.075 μB.", "In the calculated order, spins are opposed in all of the Co1–Co2 pairs at 3.64 Å and in all at 3.73 Å. An element's sites are numbered as they come in the structure. The real crystal's pattern can be another.", "The remaining notes are on the crystal's structure and ground state.", "The crystal's relaxation began in space group R3 with 10 atoms in the primitive cell, and didn't keep that symmetry.", "The crystal lies 87 meV per atom above another structure of this formula, one from our own calculations in space group P31c."]}, "run_times": {"this_property": ["r²SCAN single point with force-theorem magnetic anisotropy, 3 runs (10 atoms, spin-polarised): from 2.2 min (180 k-points) to 13 min (392 k-points, 3,136-point k-mesh for the non-self-consistent bands) on 16 vCPUs (Intel Xeon), summing to 21 min.", "pymatgen, Ewald sums of magnetic dipoles: 1 s on 4 vCPUs (Intel Xeon).", "Together these used 5.7 vCPU-hours."]}}